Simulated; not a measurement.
{"formula": "Sc3ZrPd4", "space_group": "R-3m", "property": "plasma frequency and Fermi velocity", "method": {"name": "r²SCAN", "program": "The DFT code and BoltzTraP2 26.3.1", "known_error": "In our tests on 28 metals, its plasma frequencies missed the measured ones by 13% in the median and were mostly too high, most of all in the magnets Fe and FeSn, at 1.7 and 2.6 times the measured."}, "notes": ["BoltzTraP2 interpolated the bands from 2891 irreducible k-points. The sums over the Fermi surface are at 300 K, without spin–orbit coupling. The plasma frequency is Drude's, unscreened. All electrons are taken to have one mean free path λ, which isn't calculated. Correlations that make electrons heavier are left out."], "values": {"plasma_frequency_eV": 4.91, "rms_fermi_velocity_1e5_m_per_s": 4.78, "resistivity_times_mean_free_path_1e-16_ohm_m2": 10.6, "lowest_plasma_frequency_eV": 4.6, "highest_plasma_frequency_eV": 5.06, "resistivity_times_mean_free_path_along_best_axis_1e-16_ohm_m2": 10.1, "resistivity_times_mean_free_path_along_worst_axis_1e-16_ohm_m2": 11.7}, "structure": {"cell": {"a": 4.68, "c": 22.975}, "sites": [["Sc", "3a", 0, 0, 0], ["Sc", "6c", 0, 0, 0.2522], ["Zr", "3b", 0, 0, 0.5], ["Pd", "6c", 0, 0, 0.1282], ["Pd", "6c", 0, 0, 0.3774]], "relaxed_in": "r²SCAN", "starting_structure": "a calculated one from the Alexandria database"}, "ground_state": {"method": "r²SCAN", "program": "dft", "energy_above_hull_meV_per_atom": 28, "magnetic_order": "none"}, "notes_on_the_results": {"notes": ["The plasma frequency is 5.06 eV in the ab plane and 4.60 along c, with a root mean square of 4.91. On their own k-mesh, these sums have 0.73 states per eV and atom at the Fermi level.", "The resistivity times λ is 10.1 × 10⁻¹⁶ Ω m² in the ab plane and 11.7 along c, with a harmonic mean of 10.6."]}, "run_times": {"this_property": ["r²SCAN single point with band energies, 2 runs (8 atoms, 338 k-points): 15 s (bands at 58 k-points) and 25 s (bands at 144 k-points) on 4 vCPUs (AMD EPYC).", "r²SCAN single point with band energies, 9 runs (8 atoms, 338 k-points): from 13 s (bands at 320 k-points) to 27 s (bands at 1,030 k-points) on 16 vCPUs, summing to 2.7 min.", "BoltzTraP2, band interpolation and Boltzmann transport, 5 runs (8 atoms, 6 bands): from 6 s (58 irreducible k-points) to 74 s (2,891 irreducible k-points) on 4 vCPUs (AMD EPYC), summing to 1.8 min.", "Together these used 53 vCPU-minutes."]}}